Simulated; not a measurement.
{"formula": "SnSiO3", "space_group": "P2/c", "property": "relaxed structure and formation energy", "method": {"name": "r²SCAN", "program": "dft", "known_error": "On oxides and halides in our tests, it missed measured formation enthalpies by 0.07 eV per atom and volumes by 1% on average. Its competing phases and elements may have used any of our builds. Put on one zero, their energies agreed within 0.13 meV per atom in nine of ten, but about one magnetic run in fifty ended in another state."}, "notes": ["The values with spin–orbit coupling rest on a further run, with no atom moved. All the others leave it out.", "The hull is built from a list of measured and predicted phases of these elements, in the same method. Most of those were relaxed by a learned potential and then loosely by DFT, which in a few left the potential's cell as it was.", "A label such as Sn1 counts that element's sites, in the structure's order.", "The formation energy is relative to grey Sn, diamond Si and O₂ molecules.", "Our list of phases has no other structure of this formula, so none was compared.", "The relaxed crystal is itself among the listed phases, one from the Materials Project.", "The gap in r²SCAN is typically 20 to 30% too narrow, by our tests."], "structure": {"cell": {"a": 11.492, "b": 6.965, "c": 13.044, "beta": 121.28}, "sites": [["Sn", "4g", 0.1314, 0.4574, 0.1754], ["Sn", "4g", 0.2191, 0.1782, 0.8918], ["Sn", "4g", 0.4254, 0.1276, 0.3305], ["Si", "4g", 0.1443, 0.0936, 0.5994], ["Si", "4g", 0.2542, 0.3205, 0.4525], ["Si", "4g", 0.4607, 0.3705, 0.843], ["O", "2a", 0, 0, 0], ["O", "2f", 0.5, 0.724, 0.25], ["O", "4g", 0.1257, 0.2273, 0.6944], ["O", "4g", 0.1527, 0.4677, 0.3476], ["O", "4g", 0.188, 0.2468, 0.5296], ["O", "4g", 0.253, 0.0732, 0.1667], ["O", "4g", 0.2862, 0.1359, 0.3946], ["O", "4g", 0.3563, 0.4505, 0.2824], ["O", "4g", 0.3943, 0.4402, 0.541], ["O", "4g", 0.3967, 0.1991, 0.8823]], "relaxed_in": "r²SCAN", "before_relaxation": {"source": "a calculated one from the Materials Project", "space_group": "P2/c", "cell": {"a": 11.395, "b": 7.049, "c": 13.098, "beta": 119.94}, "sites": [["Sn", "4g", 0.1338, 0.448, 0.1802], ["Sn", "4g", 0.21, 0.1907, 0.8974], ["Sn", "4g", 0.4258, 0.1132, 0.3367], ["Si", "4g", 0.1385, 0.0943, 0.6071], ["Si", "4g", 0.2514, 0.3148, 0.46], ["Si", "4g", 0.462, 0.3754, 0.845], ["O", "2a", 0, 0, 0], ["O", "2f", 0.5, 0.7226, 0.25], ["O", "4g", 0.1095, 0.2225, 0.699], ["O", "4g", 0.146, 0.4531, 0.3523], ["O", "4g", 0.1869, 0.2562, 0.5436], ["O", "4g", 0.2461, 0.0749, 0.1735], ["O", "4g", 0.2858, 0.1235, 0.4083], ["O", "4g", 0.3606, 0.4428, 0.2893], ["O", "4g", 0.3903, 0.4402, 0.5421], ["O", "4g", 0.3934, 0.2057, 0.8836]]}}, "values": {"formation_energy_eV_per_atom": -2.336, "energy_above_hull_meV_per_atom": 38, "cohesive_energy_eV_per_atom": 5.63, "band_gap_eV": 2.83, "gap_is_direct": true, "least_direct_gap_eV": 2.83, "density_g_per_cm3": 4.35, "volume_Å3_per_atom": 14.87, "magnetic_order": "none", "formation_energy_with_spin_orbit_eV_per_atom": -2.33, "band_gap_with_spin_orbit_eV": 2.82, "least_direct_gap_with_spin_orbit_eV": 2.82, "dimensions_of_bonding": 3, "is_polar": false, "nearest_neighbours_Å": {"Si–O": 1.59, "Sn–O": 2.06}, "neighbours": {"Sn1": "3 O (1 at 2.13 and 2 at 2.21 Å) [SnO₃ trigonal pyramid]", "Sn2": "4 O at 2.11 to 2.56 Å [SnO₄, all to one side, with angles of 72 to 167°]", "Sn3": "4 O at 2.06 to 2.44 Å [SnO₄, all to one side, with angles of 72 to 152°]", "Si1, Si2 and Si3": "4 O at 1.59 to 1.65 Å [SiO₄ tetrahedron, angles 104 to 114°]", "O1 and O5": "2 Si at 1.62 to 1.64 Å (158 to 180° apart)", "O2 and O9": "2 Si at 1.64 Å (131 to 133° apart)", "O3, O7 and O8": "1 Si at 1.62 to 1.65 Å and 2 Sn at 2.16 to 2.36 Å", "O4 and O10": "1 Si at 1.62 Å and 2 Sn (1 at 2.11 to 2.13 and 1 at 2.44 to 2.56 Å)", "O6": "1 Si at 1.59 Å and 1 Sn at 2.06 Å (Si–O–Sn 140°)"}, "shortest_distances_of_other_pairs_Å": {"Si–Si": 2.98, "Sn–Si": 3.27, "Sn–Sn": 3.33}, "lowest_mixture_of_other_formulas": [{"formula": "SiO2", "space_group": "P3_221", "share_of_atoms": 0.6, "formation_energy_eV_per_atom": -3.021, "structure_is_from": "the Materials Project"}, {"formula": "SnO2", "space_group": "P4_2/mnm", "share_of_atoms": 0.3, "formation_energy_eV_per_atom": -1.869, "structure_is_from": "the Materials Project"}, {"formula": "Sn", "share_of_atoms": 0.1}], "energy_above_that_mixture_meV_per_atom": 38}, "notes_on_the_results": {"notes": ["DFT reaches this structure both by itself and after a learned potential has taken the relaxation's first steps. No distortion of lower symmetry was looked for, except any that an order of spins or orbitals brings, so the crystal may be unstable against one.", "Through its 3 O, Sn1 shares an edge with 1 Sn, and corners with 1 Sn (Sn–O–Sn 108°) and 3 Si. Through its 4 O, Sn2 shares edges with 2 Sn, and corners with 4 Si. Through its 4 O, Sn3 shares an edge with 1 Sn, and corners with 1 Sn (Sn–O–Sn 108°) and 4 Si. Through its 4 O, Si1 shares corners with 3 Sn and 2 Si (Si–O–Si 158 to 180°). Through their 4 O, Si2 and Si3 each share corners with 4 Sn and 2 Si (Si–O–Si 131 to 158°).", "No moments survive from a start with parallel spins.", "The band gap is direct, at the zone-boundary point k = (0, 0.5, 0). Here k is in the reciprocal axes of the conventional cell."]}, "run_times": {"relaxation_and_ground_state": ["The learned potential PET-MAD, first guess at the structure, which DFT may not use (60 atoms): 20 s on 4 vCPUs (Intel Xeon).", "r²SCAN single point (60 atoms, 12 k-points, spin-polarised): 22 s on 16 vCPUs (Intel Xeon).", "r²SCAN single point (60 atoms, 12 k-points, spin-polarised): 4 s on one H100 GPU.", "r²SCAN single point, 2 runs (60 atoms): 21 s (9 k-points) and 55 s (48 k-points) on 4 vCPUs.", "r²SCAN relaxation (60 atoms, 12 k-points, 6 steps): 21 s on 16 vCPUs (AMD EPYC).", "r²SCAN relaxation (60 atoms, 9 k-points, 7 steps): 22 s on 4 vCPUs (AMD EPYC 9R45).", "r²SCAN single point with band energies (60 atoms, 12 k-points, bands at 49 k-points): 25 s on 16 vCPUs (AMD EPYC).", "r²SCAN single point with band energies, 2 runs (60 atoms, 12 k-points): 35 s (bands at 11 k-points) and 85 s (bands at 40 k-points) on 4 vCPUs.", "r²SCAN+SOC single point with band energies (60 atoms, 9 k-points, bands at 14 k-points): 54 s on 16 vCPUs (AMD EPYC).", "Together these used 48 vCPU-minutes and 4 s of an H100."]}}